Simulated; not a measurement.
{"property": "adsorption energy", "adsorbate": "MeCHO", "adsorbate_name": "acetaldehyde", "adsorbate_formula": "C2H4O", "surface": "TiN(111), with a full layer of O in the places of the next N", "series": ["Adsorption of aldehydes and ketones on TiN(111), with a full layer of O in the places of the next N, changing the groups on the carbonyl", "Adsorption of MeCHO on TiN(111), changing how the surface is ended"], "definition": "The energy of the slab with one adsorbate, less those of the relaxed clean slab and the free adsorbate, so that a negative one means binding. It has no zero-point, thermal or spin–orbit term.", "method": "Plane-wave PAW DFT, with a dipole correction and Gaussian smearing of 0.2 eV, extrapolated to none. r²SCAN+rVV10 relaxed the slabs at a cutoff of 570 eV with a shifted 2×2 mesh, and their energies are single points with a shifted 3×3 mesh. rev-vdW-DF2 and vdW-DF2 each relaxed the lowest structure and its references again, with no search of its own (so a looser form may be lower in it) and with the slab scaled to its own lattice, at 510 eV (570 for vdW-DF2). The free adsorbate is in a box, at Γ with 0.01 eV of smearing. The DFT code's cutoffs are the middle of a smooth edge, and its single points have its search for lower electronic states. The slab's runs have no spin.", "slab": "The slab was cut from the bulk crystal, with 7 atomic layers, of which 4 are Ti. The lowest 3 are held at the bulk's places. A held layer of O covers its back. Its cell has 48 Ti, 36 N and 24 O, and one adsorbate on one side, which is 1.08 per nm².", "search": "The learned potential PET-MAD with D3 and another learned potential proposed poses from 240 starts and 48 further moves. DFT took a few steps in 10 trials, and went on to relax 3. The search was for the whole molecule, and didn't look for its reactions, whose products may lie much lower. Starts were put in contact, so a barrier may lie between the gas and a structure here.", "known_errors": "This sort of face wasn't checked against measurements. On others r²SCAN+rVV10 mostly bound small adsorbates too strongly, with mean errors of 23% for atoms, radicals and CO on bare metals, 31% for other molecules there and 41% on bare conducting compounds. Against the RPA on its own structures, on Cu, Ru, Mo and TiN, r²SCAN+rVV10 bound molecules more strongly by 0.42 eV on average (44%, in 38 cases), and atoms and radicals by 0.45 eV (12%, in 17). rev-vdW-DF2 did so by 21% and 13%. In 70 random cases, two searches that were at least as thorough as this one differed by over 0.05 eV in five (by up to 1.2 eV, or about 50%), and in a sixth only one of them found a minimum with the molecule whole. So a lower structure is missed in a few per cent or more. In 25 cases, 1.3 to 2 times the area moved the energy by 0.02 eV on average (1%), and 0.19 at most. On ten metallic faces two more held layers moved CO's and O's energies by 0.06 eV on average (2%), and by 0.13 at most.", "notes": ["The full, ordered layer is an idealised ending."], "adsorption_energy_eV": {"r²SCAN+rVV10": -0.64, "rev-vdW-DF2": -0.56, "vdW-DF2": -1.2}, "agreement": "The 3 functionals agree on the sign. They span 0.64 eV, or 100% of r²SCAN+rVV10's value.", "in_r²SCAN+rVV10": {"geometry": {"about": "A bond here is a distance within 0.4 Å of the sum of two covalent radii, or 0.3 Å with H.", "binding": "Its O is bonded to 1 Ti of the surface. Within the slab 3 Ti–N bonds opened.", "bonds_to_the_surface": {"adsorbate O (which had bonds to 1 C) to surface Ti (which had 3 N and 3 O among its neighbours)": {"ang": [1.95], "bond_index_ICOBI": [0.58]}}, "height_of_its_lowest_O_over_the_outermost_O_ang": 2.51, "its_most_changed_bonds_free_and_adsorbed_ang": {"C–O": [[1.203, 1.259]], "C–C": [[1.495, 1.468]], "C–H": [[1.114, 1.094], [1.087, 1.098], [1.093, 1.1], [1.093, 1.087]]}, "largest_move_in_the_slab_but_for_H_ang": {"Ti": 1.54}, "shortest_distance_to_its_periodic_images_ang": 7.65}, "parts_of_the_energy_eV": {"straining_the_slab": 1.49, "straining_the_adsorbate": 0.19, "joining_the_two_in_those_shapes": -2.32}, "rVV10's_term_within_the_whole_eV": -0.12, "bader_charges_e": {"net_on_the_adsorbate's_atoms": -0.08, "at_its_closest_bonds_before_and_after": {"adsorbate O (which had bonds to 1 C)": [-1.17, -1.21], "surface Ti (which had 3 N and 3 O among its neighbours)": [2.09, 2.2]}}, "dipole_of_the_free_adsorbate_debye": 2.85, "work_function_clean_and_covered_eV": [5.64, 3.62], "d_band_centre_of_the_clean_site_from_the_fermi_level_eV": {"Ti": 0.69}, "other_relaxed_structures": [{"binding": "Its O is bonded to 1 Ti of the surface. Within the slab 3 Ti–N bonds opened.", "closest_bonds": ["adsorbate O (which had bonds to 1 C) to surface Ti (which had 3 N and 3 O among its neighbours), 1.98 Å"], "energy_from_the_same_zero_eV": -0.51}, {"binding": "No atom of it is within bonding distance of the surface, and it has no ordinary hydrogen bond.", "energy_from_the_same_zero_eV": -0.3}], "structure": {"about": "In Å, from the slab's nearest atom, with z along the outward normal.", "cell_ang": [[10.347, 0.0, 0.0], [-5.174, 8.961, 0.0], [0.0, 0.0, 30.0]], "adsorbate": ["C -2.29 -1.21 2.30", "C -1.09 -0.49 2.73", "O -0.22 -0.04 1.93", "H -2.01 -2.14 1.79", "H -2.84 -0.63 1.55", "H -2.94 -1.44 3.15", "H -0.88 -0.33 3.79"], "nearest_atoms_of_the_slab": ["Ti 0.00 0.00 0.00", "O -3.45 0.01 -0.60", "O -0.88 -1.50 -0.49", "O -3.45 -2.99 -0.61", "O -0.88 1.52 -0.48", "O 1.76 0.01 -0.46", "Ti -2.57 -1.45 -1.65", "O -0.87 -4.48 -0.62", "Ti -2.56 1.48 -1.63", "Ti -5.16 0.03 -1.49", "N 0.89 -1.52 -2.83", "N 0.89 1.55 -2.82", "N -1.78 0.02 -2.83"]}}, "as_the_other_functionals_relaxed_it": {"rev-vdW-DF2": {"lattice_longer_by_percent": 0.1, "bond_from_its_O_to_Ti_ang": 1.96}, "vdW-DF2": {"lattice_longer_by_percent": 2.5, "bond_from_its_O_to_Ti_ang": 1.98}}, "orbital_levels_from_the_vacuum_eV": {"about": "An empty level within 1.2 eV of the vacuum is left out.", "r²SCAN+rVV10": {"free_adsorbate": {"highest_filled": -6.19, "lowest_empty": -1.66}}}, "runs_below": "They are those on the slab with its adsorbate, and any that ran out of memory. The references' had like inputs, and are left out with their warnings. The first steps were stopped after six on purpose, which the DFT code can call a failure.", "run_times": ["relaxations with a learned potential, and not DFT (115 atoms): 32 s on one shared H100.", "search for poses with the learned potential PET-MAD-S 1.6.0 and D3 (115 atoms): 968 s on 16 vCPUs (AMD EPYC).", "r²SCAN+rVV10 first steps from several poses in the DFT code, 3 runs (115 atoms): 809 to 854 s each on 8 vCPUs (AMD EPYC, Intel Xeon).", "r²SCAN+rVV10 relaxation, 3 runs (115 atoms): 96 to 359 s each on 8 vCPUs (AMD EPYC).", "run in the DFT code that needed more memory, 2 runs: 558 to 960 s each on 8 vCPUs (AMD EPYC).", "r²SCAN+rVV10 single point (115 atoms): 881 s on 16 vCPUs (Intel Xeon).", "r²SCAN+rVV10 single point, 2 runs (115 atoms): 447 to 766 s each on 8 vCPUs (AMD EPYC).", "rev-vdW-DF2 relaxation (115 atoms): 216 s on 8 vCPUs (AMD EPYC).", "rev-vdW-DF2 single point (115 atoms): 133 s on 8 vCPUs (AMD EPYC).", "vdW-DF2 relaxation (115 atoms): 580 s on 8 vCPUs (AMD EPYC).", "vdW-DF2 single point (115 atoms): 132 s on 8 vCPUs (AMD EPYC)."]}